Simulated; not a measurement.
{"formula": "FeTa2S6", "space_group": "Cm", "property": "Seebeck coefficient against doping and temperature", "of": {"carriers": "holes"}, "method": {"name": "Boltzmann equation at a constant relaxation time, on HSE06's bands with spin–orbit coupling", "program": "The DFT code and BoltzTraP2 26.3.1", "known_error": "In our only tests with gaps over 1 eV in r²SCAN, on three oxides and TiCoSb, whose gaps reach 2.2 eV, it fell short of all 14 measured coefficients, typically by a third. Our tests had bands that were fitted to HSE06's levels at fewer k-points."}, "notes": ["Each mass is that of one parabolic band with as many holes and the same conductivity or Seebeck coefficient.", "While one sign of carrier conducts, the coefficient depends on how the relaxation time changes with energy, and not on its length. The second set of values has scattering in proportion to the density of states, which in doped crystals missed measurements by more, nearly always falling short, and sometimes had the wrong sign.", "Doping only moves the Fermi level in the static crystal's bands, which is crude at 10²¹ per cm³. Phonon drag and polarons are left out, and whether the crystal can be so doped or so heated isn't calculated.", "The remaining notes are on the crystal's structure and ground state.", "The gap in r²SCAN+rVV10 is typically 20 to 30% too narrow, by our tests."], "caution": "Some of these results are doubtful; see the notes after them.", "structure": {"cell": {"a": 5.59, "b": 9.678, "c": 6.384, "beta": 106.78}, "sites": [["Fe", "2a", 0, 0, 0], ["Ta", "4b", -0.0003, 0.3333, 0.0004], ["S", "2a", 0.6031, 0, 0.7535], ["S", "2a", 0.7646, 0, 0.2456], ["S", "4b", 0.0765, 0.1582, 0.754], ["S", "4b", 0.2392, 0.1582, 0.2468]], "relaxed_in": "r²SCAN+rVV10", "starting_structure": "a calculated one, made by putting other elements into a structure from the Materials Project or the Crystallography Open Database and relaxing it with the learned potential PET-OMat"}, "values": {"net_doping_per_cm3": [1e+18, 1e+19, 1e+20, 1e+21], "seebeck_coefficient_microvolt_per_K": {"300 K": [637, 439, 242, 66], "600 K": [709, 511, 313, 132], "900 K": [765, 567, 370, 185]}, "seebeck_coefficient_with_scattering_by_density_of_states_microvolt_per_K": {"300 K": [622, 424, 227, 45], "600 K": [678, 480, 281, 85], "900 K": [716, 517, 319, 124]}, "seebeck_coefficient_by_axis_microvolt_per_K": {"best conducting": {"300 K": [637, 439, 242, 66], "600 K": [707, 509, 311, 128], "900 K": [757, 559, 361, 174]}, "second": {"300 K": [638, 440, 242, 66], "600 K": [708, 509, 312, 129], "900 K": [758, 560, 363, 176]}, "third": {"300 K": [631, 433, 236, 74], "600 K": [799, 601, 410, 287], "900 K": [959, 762, 566, 381]}}, "conductivity_over_relaxation_time_1e18_per_ohm_m_s": {"300 K": [0.013, 0.13, 1.3, 11], "600 K": [0.011, 0.11, 1.1, 9.8], "900 K": [0.0096, 0.096, 0.95, 8.6]}, "conductivity_over_relaxation_time_by_axis_1e18_per_ohm_m_s": {"best conducting": {"300 K": [0.02, 0.2, 2.0, 17], "600 K": [0.017, 0.17, 1.7, 15], "900 K": [0.014, 0.14, 1.4, 13]}, "second": {"300 K": [0.019, 0.19, 1.9, 16], "600 K": [0.016, 0.16, 1.6, 14], "900 K": [0.014, 0.14, 1.3, 12]}, "third": {"300 K": [0.00057, 0.0057, 0.055, 0.44], "600 K": [0.00058, 0.0058, 0.058, 0.66], "900 K": [0.001, 0.01, 0.1, 1.3]}}, "undoped_seebeck_coefficient_microvolt_per_K": {"900 K": -220}, "undoped_seebeck_coefficient_with_scattering_by_density_of_states_microvolt_per_K": {"900 K": 163}, "undoped_seebeck_coefficient_by_axis_microvolt_per_K": {"best conducting": {"900 K": -212}, "second": {"900 K": -179}, "third": {"900 K": -582}}, "undoped_conductivity_over_relaxation_time_1e18_per_ohm_m_s": {"900 K": 0.00024}, "undoped_conductivity_over_relaxation_time_by_axis_1e18_per_ohm_m_s": {"best conducting": {"900 K": 0.00036}, "second": {"900 K": 0.00033}, "third": {"900 K": 4.5e-05}}, "undoped_carriers_of_each_sign_per_cm3": {"900 K": 1.1e+16}, "fermi_level_below_the_valence_band_top_eV": {"300 K": [-0.14, -0.08, -0.01, 0.1], "600 K": [-0.32, -0.2, -0.08, 0.08], "900 K": [-0.53, -0.35, -0.16, 0.04]}, "conductivity_mass_in_electron_masses": {"300 K": [2.1, 2.1, 2.2, 2.6], "600 K": [2.5, 2.5, 2.5, 2.9], "900 K": [2.9, 2.9, 3.0, 3.3]}, "seebeck_mass_in_electron_masses": {"300 K": [3.1, 3.0, 2.9, 2.2], "600 K": [2.7, 2.7, 2.6, 2.6], "900 K": [2.7, 2.7, 2.7, 2.8]}, "highest_power_factor_over_relaxation_time_1e10_W_per_m_K2_s": {"300 K": 8.6, "600 K": 17, "900 K": 29}, "doping_at_that_power_factor_per_cm3": {"300 K": 2e+20, "600 K": 7e+20, "900 K": 1e+21}, "seebeck_coefficient_at_that_power_factor_microvolt_per_K": {"300 K": 171, "600 K": 161, "900 K": 185}, "gap_of_these_bands_eV": 1.79}, "ground_state": {"method": "r²SCAN+rVV10", "program": "dft", "energy_above_hull_meV_per_atom": 42, "magnetic_order": "none"}, "notes_on_the_results": {"notes": ["HSE06's levels were calculated at every k-point. A rough fit to them, from r²SCAN's bands, served only to choose the first of those k-points.", "The bands have a gap of 1.79 eV, against a gap of 1.26 eV in r²SCAN with spin–orbit coupling.", "Within 0.3 eV of their top, the valence bands have maxima at Γ (one valley) and at Γ (one valley, 0.22 eV lower).", "The sums count the calculated bands' states within 1.2 eV of the band edges, with BoltzTraP2's limit on the Fermi function's argument (fd._FD_XMAX) set to 60. For the second set, our script finds the mean squared velocity at each energy in bins of 0.005 meV, on up to eight randomly shifted k-meshes.", "BoltzTraP2 interpolated the bands from 437 k-points that symmetry leaves distinct, and misses further points near the edges by about 1 meV. As a check, the sums were repeated with those further points in the interpolation, with other random shifts. That changes the given tables of Seebeck coefficients and conductivities by 1% or less, with a coefficient's size taken as at least 86 μV/K and at most 500.", "The undoped values hang on the gap, and the coefficient above all on the assumption that electrons and holes have the same relaxation time. At 900 K the two sets disagree even in its sign, so the bands alone don't settle it. At 900 K they hold only for a perfect crystal, since a real one's defects can outnumber so few carriers. At 300 and 600 K so few carriers cross the gap that they aren't given.", "The values without an axis are for grains of all orientations side by side. In so low a symmetry the axes are the conductivity's principal ones, which are found anew at each doping and temperature. It can conduct under 5% as well along the third as it does at best, so the coefficient there is of little use.", "The highest power factor is sought among the dopings of 10¹⁷ to 10²¹ per cm³ that give the coefficient the carriers' own sign, and leave the Fermi level within 0.5 eV of the gap. At 900 K it is still rising at one of those limits."]}, "run_times": {"this_property": ["r²SCAN single point, 2 runs (9 atoms): 11 s (63 k-points) and 23 s (240 k-points) on 4 vCPUs (AMD EPYC).", "r²SCAN single point with band energies, 3 runs (9 atoms, 63 k-points): from 10 s (bands at 10 k-points) to 28 s (bands at 136 k-points) on 4 vCPUs (AMD EPYC), summing to 53 s.", "r²SCAN+SOC single point with band energies, 9 runs (9 atoms, 63 k-points): from 6 s (bands at 12 k-points) to 70 s (bands at 150 k-points) on 16 vCPUs, summing to 4.9 min.", "Gaussian-process model of a hybrid's correction to the bands, 5 runs: 3 to 9 s each on 4 vCPUs (AMD EPYC), summing to 32 s.", "HSE06+SOC single point with band energies, 4 runs (9 atoms, 30 k-points, light settings): from 2.3 min to 2.9 min (both of those: bands at 19 k-points) on 16 vCPUs (Intel Xeon), summing to 10 min.", "HSE06+SOC single point with band energies, 5 runs (9 atoms, 30 k-points, light settings): from 5.5 min (bands at 32 k-points) to 38 min (bands at 205 k-points) on 16 vCPUs (Intel Xeon), summing to 1.7 h.", "BoltzTraP2, band interpolation and Boltzmann transport, 2 runs (9 atoms, 18 bands): 40 s (437 irreducible k-points) and 45 s (477 irreducible k-points) on 4 vCPUs (AMD EPYC).", "BoltzTraP2, band interpolation and search for valleys (9 atoms, 18 bands, 437 irreducible k-points): 10 s on 4 vCPUs (AMD EPYC).", "Together these used 31 vCPU-hours."]}}